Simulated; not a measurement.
{"step": "Ru(MeCp)2* → Ru(cyclo[C(CH2)CHCHCHCH])(MeCp)* + H*", "covered_by": "CO*, 12 in the cell, or 7.5 a nm²", "abbreviations": {"MeCp": "methylcyclopentadienyl, C6H7"}, "face": "Ru(0001)", "about": "Part of a network of reactions for the thermal atomic layer deposition of Ru on itself. The slab was cut from the crystal at rev-vdW-DF2's lattice (a = 2.711, c = 4.276 Å), and is 6.4 Å thick, with its lowest 50% of atoms held. In rev-vdW-DF2's tests of this slab with Cl, CO and an adatom, a finer k-mesh than the energies' moved an energy of adsorption by up to 0.01 eV (0.5%), a wider cell (where the site was the same) by 0.01 eV (0.6%), and more held layers by 0.07 eV (3.3%), where the percentages are of those energies' mean size.", "method": "Plane-wave PAW DFT in our DFT code. rev-vdW-DF2 made the structures and vibrations, from starts that learned potentials proposed, and r²SCAN+rVV10, optB88-vdW and RPBE are single points on those structures. optB88-vdW is close kin to rev-vdW-DF2, so their agreement shows little. RPBE has no dispersion, so it binds large fragments too weakly, to the slab and to each other. A star marks what is adsorbed. Energies are electronic, with no zero-point energy unless they say so. PET-MAD ran with D3 dispersion. The slab is Ru100, with its lowest 50 atoms held, in a cell of 1.59 nm² by 27.5 Å, with a dipole correction. Its k-mesh is 2×2 shifted for structures and 3×3 shifted for energies, which are extrapolated from a Gaussian smearing of 0.2 eV. Each energy had a search for lower electronic states. rev-vdW-DF2's also tested for a magnet, and the other methods have spin only where it found one. In a bond or a structure the slab's atoms are marked (s) and the layer's (l), and z is from the slab's highest atom under the layer alone. Atoms count as bonded within 1.22 times the sum of their covalent radii plus 0.1 Å, and hollows of different stacking aren't told apart. Wavenumbers are with the slab held still, so by the reduced mass the stretch of a bond to one of its atoms is too low, by up to about half where that atom is much the lighter. The layer is held still too, so the stretch of a heavy atom's bond to one of its light atoms can be several times too low. The layer's copies are spectators, and whatever the equation names is added to them. Every structure has that same count, which stay whole on the slab but are arranged anew, and its energy is taken against the layer alone, as its own search arranged it, which needn't be the lowest way. What is added can squeeze the spectators into the rest of a small cell, which can cost more than on a wide face at this coverage. Only a metal atom that is added, bare or in a complex, may bond to spectators, and not if one of its ligands is their like. Any other bond to one counts as another species, and so as another step. Whether such a layer would form, or last at a process's temperature, isn't tested here. Each reactant and product is at its lowest found, in a cell of its own with the whole layer. But Ru(MeCp)2* was sought by landing the free molecule, so a lower form may lie behind a barrier. A path may pass through such a form, and the values still count from the given one.", "the_layer_alone_in_rev-vdW-DF2": {"copies_by_their_bonds": {"C to 1 Ru": 9, "C to 3 Ru": 3}}, "search": "The learned potential PET-MAD began 18 scans and 40 guesses with the bonds half made, tried tops in 112 further arrangements of the spectators, and refined the lowest. DFT tried 3 of its lowest paths, and a lower one may exist. Moves between sites, of the spectators too, are taken to be faster than the step.", "known_errors": ["Against 15 barriers of small molecules on Ru, Rh, Ir and NiAl, derived from measurements (three are those of functionals that match molecular beams, one of them RPBE), the mean absolute error was 0.41 eV (46% of the mean size) in rev-vdW-DF2, 0.50 (55%) in r²SCAN+rVV10, 0.35 (39%) in optB88-vdW and 0.16 (18%) in RPBE. On average rev-vdW-DF2 put the 7 from the gas 0.56 eV (77%) too low, the 5 splittings on the surface 0.29 eV (31%) too low and the 3 recombinations 0.28 eV (22%) too high. In rev-vdW-DF2, 29 differences between them of over 0.2 eV (0.87 on average) were 58% off, and 86% had the right sign. So rev-vdW-DF2 missed our pass mark (0.2 eV and 25%, with differences under 50% off and 85% right in sign). RPBE met it. Trends between faces are barely tested. No measured case had a halogen, a precursor or a large ligand, or was on Mo or a silicide.", "In all 26 whole reactions that were checked against tabulated enthalpies (of metal halides, carbonyls and RuO₄), all four methods put the way from the gaseous precursor to the film too far uphill, by a mean 1.6 to 1.9 eV a molecule (47% to 57% of the mean size). Their spread doesn't show this error, and how it's shared among the steps is unknown.", "That check is of clean faces. Among spectators only two values were checked, water's binding among O on Ru and CO's barrier to burning among O on Rh (with 0.44 of a layer, against the measured 0.5), and the mean absolute error was 0.18 eV (20% of the mean size) in rev-vdW-DF2, 0.33 (37%) in r²SCAN+rVV10, 0.18 (21%) in optB88-vdW and 0.27 (30%) in RPBE. These are too few for a pass.", "A lower arrangement may exist. A fragment that is no step's reactant has seldom had such a start.", "Of 161 random states and tops on covered faces, a search twice as long from another seed found one lower by over 0.1 eV for 29 (18%), by 1.12 eV at most, and only a higher one for 25. It found one for 1 of the 2 that had none.", "In 14 random cases with no spin in the narrower cells, VASP's r²SCAN+rVV10 gave the saddles' heights over their two ends within 0.008 eV of this program's on average (1.0% of their mean size), and 0.04 eV at worst."], "outcome": "The top is a saddle that was converged on DFT's forces, with a negative curvature along its mode. DFT relaxations from its two sides gave the structures before and after it. Those could stop at 0.05 eV/Å, so either may be a shelf and no true minimum.", "top_above_the_reactants_eV": {"covered": {"rev-vdW-DF2": 0.34, "r²SCAN+rVV10": 0.36, "optB88-vdW": 0.45, "RPBE": 0.47, "range": "0.13 eV, 32% of their mean size (0.11 eV without RPBE)"}, "clean": {"rev-vdW-DF2": 0.43, "r²SCAN+rVV10": 0.41, "optB88-vdW": 0.55, "RPBE": 0.7}}, "top_above_the_free_molecule_eV": {"covered": {"rev-vdW-DF2": -1.4, "r²SCAN+rVV10": -1.65, "optB88-vdW": -1.1, "RPBE": 2.15, "range": "3.80 eV, 241% of their mean size (0.55 eV without RPBE)", "signs": "differ, but only by RPBE's"}, "clean": {"rev-vdW-DF2": -0.86, "r²SCAN+rVV10": -1.23, "optB88-vdW": -0.72, "RPBE": 1.19}}, "rise_of_the_top_from_the_clean_face_eV": {"rev-vdW-DF2": -0.54, "r²SCAN+rVV10": -0.42, "optB88-vdW": -0.38, "RPBE": 0.97, "range": "1.51 eV, 261% of their mean size (0.16 eV without RPBE)", "signs": "differ, but only by RPBE's"}, "rates": {"about": "By transition-state theory, at kT/h over the highest in free energy of the top and the two sides, with no tunnelling, diffusion or count of equivalent paths. Where two fragments meet, a constant is per site, and is to be multiplied by both coverages. The adsorbate's atoms vibrate harmonically on a rigid slab, with imaginary modes and those under 50 cm⁻¹ raised to that, which understates the entropy of what is loosely bound. They leave out the layer's own vibrations and the entropy of its arrangements. The products apart have no energy here, so no rise to them is counted.", "°C": [200, 300, 400], "forward": {"rev-vdW-DF2_zero_point_change_to_the_top_eV": -0.13, "rev-vdW-DF2_prefactor_over_the_top_at_300_°C_per_s": "2.7e+12", "log10_rate_constant_per_s": {"rev-vdW-DF2": [10.2, 10.7, 11.0], "r²SCAN+rVV10": [10.0, 10.5, 10.8], "optB88-vdW": [9.0, 9.6, 10.1], "RPBE": [8.8, 9.4, 9.9], "range": [1.4, 1.3, 1.1], "range_without_RPBE": [1.2, 1.1, 0.9]}}, "from_the_gas": {"about": "Of an ideal gas that is trapped at every collision, and then either leaves or takes this step, on 15 sites a nm². It assumes a free way to where the path begins, which may be a ready hole in the layer, so the real chance may be orders of magnitude lower.", "collisions_per_site_and_s_at_10_Pa": [5000.0, 4600.0, 4200.0], "log10_chance_per_collision_if_the_way_in_is_free": {"rev-vdW-DF2": [0.0, 0.0, 0.0], "r²SCAN+rVV10": [0.0, 0.0, 0.0], "optB88-vdW": [0.0, 0.0, 0.0], "RPBE": [-27.1, -23.2, -20.5], "range": [27.1, 23.2, 20.5], "range_without_RPBE": [0.0, 0.0, 0.0]}}}, "in_rev-vdW-DF2": {"apart": {"Ru(MeCp)2*": "H to 1 Ru; C to 1 Ru (×4)", "H*": "H to 3 Ru"}, "along_the_path": {"before": {"eV_against_the_top_on_the_structures_mesh": -0.32, "parting_C15–H18_Å": 1.14, "bonded": "H to 1 Ru; C to 1 Ru (×4)"}, "top": {"eV_against_the_top_on_the_structures_mesh": 0.0, "parting_C15–H18_Å": 1.5, "bonded": "C to 1 Ru (×5); H to 1 Ru"}, "after": {"eV_against_the_top_on_the_structures_mesh": -0.53, "parting_C15–H18_Å": 2.38, "bonded": "C to 1 Ru (×5); H to 3 Ru"}}, "at_the_top": {"bonds_to_the_slab_Å": {"C15–Ru(s)": [2.32], "H18–Ru(s)": [1.72], "C20–Ru(s)": [2.32], "C22–Ru(s)": [2.44], "C24–Ru(s)": [2.47], "C26–Ru(s)": [2.29]}, "own_bonds_Å": {"Ru1–C6": 2.17, "C2–C6": 1.49, "Ru1–C7": 2.17, "C6–C7": 1.44, "Ru1–C9": 2.18, "C7–C9": 1.44, "Ru1–C11": 2.18, "C9–C11": 1.43, "Ru1–C13": 2.16, "C6–C13": 1.44, "C11–C13": 1.44, "Ru1–C19": 2.23, "C15–C19": 1.47, "Ru1–C20": 2.23, "C19–C20": 1.47, "Ru1–C22": 2.21, "C20–C22": 1.48, "Ru1–C24": 2.2, "C22–C24": 1.46, "Ru1–C26": 2.22, "C19–C26": 1.47, "C24–C26": 1.48}, "bader_charge_e": 0.27, "bader_charges_e": {"Ru1": 0.66, "C2": 0.04, "C6": -0.06, "C7": -0.1, "C9": -0.09, "C11": -0.09, "C13": -0.1, "C15": -0.12, "C19": -0.12, "C20": -0.22, "C22": -0.19, "C24": -0.19, "C26": -0.23}, "work_function_eV": {"the_layer_alone": 6.45, "with_it": 5.1}, "wavenumbers_cm-1": "968i 8i 38 39 83 93 104 132 153 169 179 226 305 317 322 350 368 378 416 424 435 472 496 543 583 596 611 638 752 767 770 795 804 813 829 841 844 865 883 895 906 943 953 961 998 1006 1013 1016 1031 1045 1104 1152 1191 1217 1219 1243 1270 1288 1329 1361 1364 1373 1377 1401 1428 1441 1455 1719 2940 2958 3003 3032 3047 3109 3118 3125 3127 3131 3134 3139 3149", "to_the_nearest_spectators_Å": ["H27–O(l) 2.23", "H21–O(l) 2.34", "H21–O(l) 2.37"], "structure_Å": "Ru1 0.00 0.00 4.00; C2 2.53 -1.21 5.67; H3 3.26 -0.59 5.13; H4 2.48 -2.18 5.17; H5 2.92 -1.37 6.69; C6 1.20 -0.54 5.73; C7 -0.08 -1.20 5.80; H8 -0.24 -2.28 5.79; C9 -1.11 -0.20 5.87; H10 -2.18 -0.38 5.91; C11 -0.47 1.08 5.83; H12 -0.98 2.05 5.84; C13 0.94 0.87 5.74; H14 1.70 1.65 5.67; C15 -2.45 1.24 2.24; H16 -3.14 0.72 2.92; H17 -2.39 2.30 2.53; H18 -3.54 0.87 1.28; C19 -1.15 0.56 2.18; C20 -0.93 -0.89 2.18; H21 -1.68 -1.62 2.49; C22 0.52 -1.15 2.19; H23 0.98 -2.10 2.43; C24 1.20 0.15 2.17; H25 2.26 0.31 2.40; C26 0.18 1.21 2.15; H27 0.35 2.24 2.44; Ru(s) -2.65 1.46 -0.06; Ru(s) -1.28 -0.87 -0.12; Ru(s) 1.39 -0.86 -0.08; Ru(s) 0.05 1.46 -0.12; O(l) -0.18 4.41 2.54; O(l) -3.92 -2.29 2.57; O(l) -1.16 -3.93 2.62"}}, "notes": ["In RPBE the reactant lies above the free molecule at this structure, so barriers and rates from that state mean little there."], "doubts": ["The barrier to getting through the layer from the gas has no estimate here, and may be what limits this step."], "run_times": ["a search for a fragment's layers with the learned potential PET-MAD (162 atoms): 6,387 s on 16 vCPUs (Intel Xeon).", "anneals by molecular dynamics, and relaxations with a learned potential, and not DFT (124 atoms): 108 s on one shared H100.", "relaxations with a learned potential, and not DFT (124 atoms): 2 s on one shared H100.", "rev-vdW-DF2 relaxation of a slab in our DFT code, 4 runs (124 atoms): 232 to 694 s each on 16 vCPUs (AMD EPYC).", "rev-vdW-DF2 single point on a slab in our DFT code, with a search for lower electronic states, 3 runs (124 atoms): 91 to 3,045 s each on 16 vCPUs (AMD EPYC, Intel Xeon).", "a search for a fragment's poses with the learned potential PET-MAD (127 atoms): 1,724 s on 16 vCPUs (Intel Xeon).", "a search for a step's saddles with the learned potential PET-MAD, 2 runs (127 to 151 atoms): 1,337 to 3,076 s each on 16 vCPUs (AMD EPYC, Intel Xeon).", "a search for a fragment's poses among spectators with the learned potential PET-MAD (151 atoms): 641 s on 16 vCPUs (Intel Xeon).", "rev-vdW-DF2 search for a saddle and its ends in our DFT code, with the learned potential PET-MAD choosing the steps (151 atoms): 2,345 s on 16 vCPUs (AMD EPYC).", "r²SCAN+rVV10 single point on a slab in our DFT code, with a search for lower electronic states, 2 runs (124 to 151 atoms): 1,275 to 1,667 s each on 16 vCPUs (Intel Xeon).", "optB88-vdW single point on a slab in our DFT code, with a search for lower electronic states, 2 runs (124 to 151 atoms): 150 to 215 s each on 16 vCPUs (AMD EPYC, Intel Xeon).", "RPBE single point on a slab in our DFT code, with a search for lower electronic states, 2 runs (124 to 151 atoms): 124 to 228 s each on 16 vCPUs (AMD EPYC, Intel Xeon).", "a run of our DFT code that needed more memory (151 atoms): 1,285 s on 16 vCPUs (Intel Xeon).", "rev-vdW-DF2 single point on a slab in our DFT code, with a search for lower electronic states (151 atoms): 622 s on 32 vCPUs (AMD EPYC).", "rev-vdW-DF2 force constants of an adsorbate by finite differences in our DFT code, 5 runs (151 atoms): 1,353 to 3,118 s each on 16 vCPUs (AMD EPYC, Intel Xeon)."]}